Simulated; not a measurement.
{"formula": "CaP", "space_group": "P-62m", "property": "second-order optical susceptibility", "method": {"name": "r²SCAN perturbation theory to third order, for the electrons at low frequency with the ions held", "program": "The DFT code, with our own scripts for the figures over directions", "known_error": "In our tests on CdTe, ZnGeP₂, GaAs and ZnO, whose gaps in r²SCAN are under 1.5 eV, the largest entries were 1.2, 1.2, 1.35 and 3.2 times those measured with infrared light (ZnO's by Zu et al., arXiv:2304.14532), and a smaller entry was far rougher."}, "notes": ["The response has local fields but no excitons, and keeps r²SCAN's own gap, which is about 0.6 eV on its k-mesh, though a mesh can miss the band edges.", "d is half of χ⁽²⁾, in Voigt's notation with x along a and z along c. Symmetry, and Kleinman's at low frequency, gives the entries that aren't listed, and all change sign in the inverted crystal.", "A powder's d is Kurtz and Perry's root mean square over orientations, which ignores phase matching. The largest d is a size, without its sign.", "Miller's ratio is the powder's d over the cube of the mean linear susceptibility."], "structure": {"cell": {"a": 7.638, "c": 5.724}, "sites": [["Ca", "3f", 0.3083, 0, 0], ["Ca", "3g", 0.6428, 0, 0.5], ["P", "2e", 0, 0, 0.3042], ["P", "4h", "1/3", "2/3", 0.2007]], "relaxed_in": "r²SCAN", "starting_structure": "a calculated one from the Materials Project"}, "values": {"powder_d_pm_per_V": 2.29, "largest_d_with_pump_and_harmonic_polarised_alike_pm_per_V": 3.31, "light_polarised_for_that_d": "along a", "d_pm_per_V": {"d11": -3.31}, "refractive_indices_for_light_polarised": {"across c": 2.467, "along c": 3.105}, "miller_ratio_pm_per_V": 0.009}, "ground_state": {"method": "r²SCAN", "program": "dft", "energy_above_hull_meV_per_atom": 0, "magnetic_order": "none"}, "notes_on_the_results": {"notes": ["The remaining notes are on the crystal's structure and ground state.", "At its size, the gap in r²SCAN is typically 20 to 40% too narrow, by our tests, and can be under half the real one."]}, "run_times": {"this_property": ["r²SCAN DFPT Raman tensors and χ⁽²⁾ with their ground state (12 atoms, 36 k-points, 640-point k-mesh for the density and further k-points of its own for the field's response): 5.9 min on 16 vCPUs (AMD EPYC)."]}}